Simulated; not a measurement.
{"formula": "La4NBrCl4", "space_group": "C2/m", "property": "Bader charges", "method": {"name": "r²SCAN+rVV10, with Bader's analysis of the density", "program": "our DFT code", "known_error": "In our tests on over 100 crystals, our DFT code's and VASP's mean charges of an element differed by 0.01 e in the median, and by about 0.3 e at most, in perchlorates, where our DFT code's match a calculation with all the electrons."}, "notes": ["Sites are numbered by element in the order of the structure's list, and are given only where an element's atoms differ by 0.05 e or more.", "A Bader charge is not an oxidation state: in a salt it's usually smaller, and in an alloy it also counts how the atoms share the space.", "Our own script averages the atoms' charges, and gives any maximum of the density on a bond between two like atoms of a non-metal or metalloid to those atoms.", "Electrons between the atoms, as in an electride, count as an atom's unless the density has a maximum there."], "caution": "The crystal's structure or ground state is in some doubt; see the notes after the results.", "values": {"mean_charges_e": {"La": 1.46, "N": -1.91, "Br": -0.78, "Cl": -0.79}, "charges_of_unlike_sites_e": {"La1": 1.5, "La2": 1.42}, "mean_basin_volumes_Å3": {"La": 23.2, "N": 15.7, "Br": 36.5, "Cl": 31.4}}, "structure": {"cell": {"a": 17.62, "b": 3.897, "c": 8.33, "beta": 106.94}, "sites": [["La", "4i", 0.1483, 0, 0.0893], ["La", "4i", 0.5007, 0, 0.2064], ["N", "2a", 0, 0, 0], ["Br", "2c", 0, 0, 0.5], ["Cl", "4i", 0.3288, 0, 0.1603], ["Cl", "4i", 0.3294, 0, 0.6458]], "relaxed_in": "r²SCAN+rVV10", "starting_structure": "a calculated one from the Open Quantum Materials Database"}, "ground_state": {"method": "r²SCAN+rVV10", "program": "our DFT code", "energy_above_hull_meV_per_atom": 53, "magnetic_order": "none"}, "notes_on_the_results": {"notes": ["The remaining notes are on the crystal's structure and ground state.", "The ground state's bands, in r²SCAN+rVV10, touch or overlap only slightly, and that functional can close a real gap."]}, "run_times": {"this_property": ["Our DFT code, r²SCAN+rVV10 single point with Bader charges (10 atoms, 405 k-points): 16 s on 16 vCPUs (AMD EPYC)."]}}